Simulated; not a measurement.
{"formula": "Ca3Cu4Sn7", "space_group": "C2/m", "property": "Mössbauer parameters", "of": {"nucleus": "119Sn"}, "method": {"name": "r²SCAN", "program": "dft", "known_error": "In our tests its isomer shifts missed 27 measured ones by 0.12 mm/s on average, and its splittings were typically a quarter off, and too large for tin(II)."}, "notes": ["The parameters are for atoms at rest. Velocities are for the γ ray of 23.87 keV. The splitting has the sign of eQVzz, for the excited level's tabulated quadrupole moment Q of −132 mb (Stone, IAEA, INDC(NDS)-0833, 2021). A site's number counts its element's sites in the structure's order.", "The isomer shift is against CaSnO₃ or SnO₂, from the density at the nucleus by a straight line that is fitted to the measured shifts of 27 sites. How well it ranks similar crystals hasn't been tested.", "Spin–orbit coupling is left out, which can move the gradients at and beside Sn. In our tests it moved some heavy elements' by next to nothing, and Bi's in Bi₂Se₃ by over half.", "Where the asymmetry is near 1, the signs and Vzz's axis say little.", "The remaining notes are on the crystal's structure and ground state.", "r²SCAN puts grey tin, the reference for Sn, about 0.1 eV per atom too far below white tin, the metal (against the real difference in Mehl et al., arXiv:2010.07168). So a metal's formation energy can be about 0.1 eV too high for each Sn atom, as our fit to measured intermetallics also finds, with a wide scatter. That changes its energy above the hull only where elemental Sn is a competing phase."], "structure": {"cell": {"a": 16.869, "b": 4.345, "c": 10.231, "beta": 123.4}, "sites": [["Ca", "2a", 0, 0, 0], ["Ca", "4i", 0.3214, 0, 0.3157], ["Cu", "4i", 0.1306, 0, 0.8653], ["Cu", "4i", 0.3473, 0, 0.7263], ["Sn", "2c", 0, 0, 0.5], ["Sn", "4i", 0.1722, 0, 0.4354], ["Sn", "4i", 0.3114, 0, 0.9443], ["Sn", "4i", 0.4906, 0, 0.2521]], "relaxed_in": "r²SCAN", "starting_structure": "a calculated one from the Alexandria database"}, "values": {"sites": {"Sn1": {"isomer_shift_mm_per_s": 2.58, "quadrupole_splitting_mm_per_s": -1.25, "Vzz_1e21_V_per_m2": 14.2, "asymmetry": 0.65, "Vzz_axis": "at 43° to its shortest bond (to Cu)"}, "Sn2": {"isomer_shift_mm_per_s": 2.2, "quadrupole_splitting_mm_per_s": -1.33, "Vzz_1e21_V_per_m2": 15.1, "asymmetry": 0.62, "Vzz_axis": "at 86° to its shortest bond (to Cu)"}, "Sn3": {"isomer_shift_mm_per_s": 1.95, "quadrupole_splitting_mm_per_s": 0.19, "Vzz_1e21_V_per_m2": -2.25, "asymmetry": 0.48, "Vzz_axis": "at 86° to its shortest bond (to Cu)"}, "Sn4": {"isomer_shift_mm_per_s": 2.13, "quadrupole_splitting_mm_per_s": 1.03, "Vzz_1e21_V_per_m2": -11.1, "asymmetry": 0.87, "Vzz_axis": "at 22° to its shortest bond (to Cu)"}}, "mean_isomer_shift_mm_per_s": 2.16}, "ground_state": {"method": "r²SCAN", "program": "dft", "energy_above_hull_meV_per_atom": 57, "magnetic_order": "none"}, "notes_on_the_results": {"notes": ["By Löwdin's projections, Sn1's valence shell holds 1.59 s and 2.61 p electrons, of which the p orbital along the axis of Vzz holds 0.73 electrons, and the two across it 0.94 each on average; Sn2's valence shell holds 1.52 s and 2.90 p electrons, of which the p orbital along the axis of Vzz holds 0.82 electrons, and the two across it 1.04 each on average; Sn4's valence shell holds 1.51 s and 2.93 p electrons, of which the p orbital along the axis of Vzz holds 1.10 electrons, and the two across it 0.92 each on average. These counts move charge from anions to cations, so they compare only between sites with like neighbours, and to about 0.03 electron. In our tests such counts followed large changes of a gradient, but not always those of about 10%. In a few test crystals an s electron was worth about +3.6 mm/s of shift, and a p electron −0.4."]}, "run_times": {"this_property": ["r²SCAN single point with electric field gradients, 2 runs (14 atoms): 22 s (675 k-points) and 30 s (288 k-points) on 16 vCPUs.", "r²SCAN single point (14 atoms, 288 k-points): 28 s on 16 vCPUs (AMD EPYC).", "Together these used 21 vCPU-minutes."]}}